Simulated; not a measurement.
{"formula": "PtGeSe", "space_group": "Pca2_1", "property": "band gap's change with temperature", "method": {"name": "the non-adiabatic theory of Allen, Heine and Cardona, with r²SCAN's electrons and harmonic phonons from displaced atoms in a supercell, and a learned potential's thermal expansion", "program": "VASP 6.6.1, with our DFT code for the Born charges, the electronic permittivity and the expansion's effect on the gap; UPET 0.3.1 for the learned potentials; phonopy 4.13.0 to test the phonons; and our own scripts for the force constants, the longest polar waves, Fröhlich's estimate and the expansion", "known_error": "In our tests on tetrahedral group IV, III–V and II–VI semiconductors, 12 slopes near 300 K were typically 12% off measurement, mostly too gentle, and 15 zero-point shifts 40% off (most against the values in Miglio et al., arXiv:2011.12765), mostly too large in size, but other crystals may err far more: in LiH the method missed nearly all of the gap's measured fall from 0 to 300 K."}, "notes": ["Each shift, and each change of the cell, is from the static crystal, whose atoms are at rest. A band edge's shift is positive upward in energy. The edges' wave vectors are the ground state's, and a real or warm crystal may order its valleys otherwise. Excitons, spin–orbit coupling and the phonons' anharmonicity are left out.", "The thermal expansion is by the quasi-harmonic approximation to first order, in the learned potential PET-OMAD, on a structure that the potential relaxed and DFT didn't. Its strains are put on the cell that is given, and DFT gives their effect on the gap.", "Such potentials' expansions are typically 10 to 20% off measurement, and sometimes far more, and they often err on which axis expands more.", "The phonons were calculated in one supercell, of 48 atoms and with one wave vector for its electrons, and interpolated to a mesh of 14×12×12, with a correction for longer polar waves.", "With Pt, spin–orbit coupling can change an edge and its shift.", "Fröhlich's binding, αħω, is what the field of the polar phonons alone would give a carrier at its band edge, and is only for comparison. Its mass is the square of the mean of √m over directions and over the edge's bands, a polar phonon's energy from the edge.", "A band edge's k is in the reciprocal vectors of the cell that is given.", "The gap at 300 K is the ground state's gap without spin–orbit coupling plus the shift, so it has that gap's error."], "caution": "Some of these results are doubtful; see the notes after them.", "structure": {"cell": {"a": 6.054, "b": 6.111, "c": 6.025}, "sites": [["Pt", "4a", -0.0095, 0.2605, 0], ["Ge", "4a", 0.1177, 0.6253, 0.1212], ["Se", "4a", 0.1166, 0.1368, 0.3886]], "relaxed_in": "r²SCAN", "starting_structure": "a measured one from the Crystallography Open Database"}, "values": {"slope_at_300_K_meV_per_K": -0.34, "zero_point_shift_meV": -51, "shift_at_300_K_meV": -123, "change_from_0_to_300_K_meV": -72, "band_gap_at_300_K_in_r²SCAN_eV": 0.49, "by_vibrations_at_a_fixed_lattice": {"slope_at_300_K_meV_per_K": -0.25, "zero_point_shift_meV": -38, "shift_at_300_K_meV": -91}, "by_thermal_expansion": {"slope_at_300_K_meV_per_K": -0.09, "zero_point_shift_meV": -13, "shift_at_300_K_meV": -32}, "valence_edge_at_a_fixed_lattice": {"at": "a point near k = (0.38, 0.36, 0)", "slope_at_300_K_meV_per_K": 0.16, "zero_point_shift_meV": 25, "shift_at_300_K_meV": 58}, "conduction_edge_at_a_fixed_lattice": {"at": "a point near k = (0.41, 0.49, 0.39)", "slope_at_300_K_meV_per_K": -0.09, "zero_point_shift_meV": -13, "shift_at_300_K_meV": -33}, "frohlich_coupling": {"hole": 0.15, "electron": 0.11}, "frohlich_binding_meV": {"hole": 4, "electron": 3}, "frohlich_mass_m_e": {"hole": 0.34, "electron": 0.18}, "mean_electronic_permittivity": 19.1, "mean_static_permittivity": 24.4, "mean_polar_phonon_meV": 26, "mean_phonon_meV": 22, "rms_displacement_along_one_axis_pm": {"Ge": {"0 K": 3.6, "300 K": 6.5}, "Se": {"0 K": 3.5, "300 K": 6.3}, "Pt": {"0 K": 2.7, "300 K": 5.8}}, "volume_change_in_a_learned_potential_percent": {"0 K": 0.36, "300 K": 0.9}, "axes_change_at_300_K_in_a_learned_potential_percent": {"a": 0.3, "b": 0.31, "c": 0.29}}, "ground_state": {"method": "r²SCAN", "program": "our DFT code", "energy_above_hull_meV_per_atom": 0, "band_gap_eV": 0.61, "band_gap_with_spin_orbit_eV": 0.6, "magnetic_order": "none"}, "notes_on_the_results": {"notes": ["A second learned potential, PET-MAD, gives its own expansion, likewise of a structure that it relaxed, which moves the gap by −9 meV at 0 K and −22 meV at 300 K, with a slope of −0.064 meV/K.", "Halving that mesh moves the shifts at 0 and 300 K by 5 and 4 meV, and the slope by 0.00 meV/K.", "The valence edge's shift was taken 0.06 Å⁻¹ from it, at the nearest point that the sums' meshes hold, which makes it less sure.", "The conduction edge's shift was taken 0.07 Å⁻¹ from it, at the nearest point that the sums' meshes hold, which makes it less sure.", "In VASP's runs for the vibrations, the gap between the wave vectors of the ground state's edges is 0.60 eV before any shift.", "The remaining notes are on the crystal's structure and ground state.", "At its size, the gap in r²SCAN is typically 20 to 40% too narrow, by our tests, and can be under half the real one."]}, "run_times": {"this_property": ["Our DFT code, r²SCAN single point, 8 runs (12 atoms): from 18 s (96 k-points) to 29 s (200 k-points) on 4 vCPUs (AMD EPYC), summing to 3.4 min.", "Our DFT code, r²SCAN DFPT permittivity and Born charges with their ground state (12 atoms, 96 k-points, 8×8×8 k-mesh for the density and further k-points of its own for the field's response): 2.2 min on 16 vCPUs (AMD EPYC).", "The learned potential PET-OMAD, relaxation, and quasi-harmonic phonons in supercells (12-atom unit cell): 2.1 min on 4 vCPUs (AMD EPYC).", "Our DFT code, r²SCAN single point with band energies, 7 runs (12 atoms, 96 k-points, bands at 47 k-points): 26 to 31 s each on 4 vCPUs (AMD EPYC), summing to 3.2 min.", "The learned potential PET-MAD, relaxation, and quasi-harmonic phonons in supercells (12-atom unit cell): 2.3 min on 4 vCPUs (AMD EPYC).", "Our DFT code, r²SCAN single point with band energies, 7 runs (12 atoms, 96 k-points): from 16 s (bands at 1 k-point) to 26 s (bands at 15 k-points) on 4 vCPUs (AMD EPYC), summing to 2.4 min."]}}